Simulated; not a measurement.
{"property": "migration barrier of a dopant or an impurity", "host": "BeO", "host_structure": "wurtzite", "guest": "Ti", "defect": "interstitial Ti", "charge": 4, "unpaired_electrons": 0, "choice_of_charge": "A rough first look in r²SCAN tried the charges +4, +3 and +2. This one was taken as the lowest of those over part of the gap. It needn't be the stable one at a given Fermi level.", "definition": "The highest point of the lowest path that was found on which the guest can travel without end in at least one direction, counted from the defect's lowest form (a form is a relaxed local minimum), at a fixed charge and spin. As for diffusion in equilibrium, the path needn't pass through that form, though a guest that starts there has to get out of it first. The guest may take a host atom's site while that atom stays beside it (within 3.3 Å for the lowest form, unless the path has a lower one, and about 4.6 Å on the way, or 0.3 Å more in the larger cell). It leaves out the energy to form the defect, and any trapping at others.", "method": "Plane-wave PAW DFT in our DFT code, on the host's r²SCAN lattice, with the supercell fixed and all atoms free. Forms were relaxed from many starts and joined by climbing-image elastic bands, in r²SCAN at 420 eV, in 144 sites with one mean-value k-point. The search then went on from its low forms and hops in 432 sites with the Γ point. In all it took 198 relaxations and 176 bands in r²SCAN. r²SCAN's barrier is from single points on the deciding structures, at 520 eV with one mean-value k-point. HSE06's adds to each of those the change from r²SCAN to HSE06 in the 144-site cell, where both relaxed the forms and the bands. HSE06 had no search of its own. The barrier has no spin polarisation. Single points at 420 eV, with the searches' k-points, then tested the lowest form and the highest saddle against r²SCAN's triplet and, if that lay under 2.5 eV above, against a start with opposite spins. Warnings about magnetism can come from those. A charged cell has a uniform background, and no correction, which would nearly cancel in a barrier. There is no zero-point, thermal, spin–orbit or added dispersion term.", "known_errors": "Against measured barriers of interstitials, r²SCAN missed 13 in covalent semiconductors, mostly silicon, by 0.11 eV on average (at worst 0.75 too low); 5 of H, Li and He in TiO₂, SnO₂ and In₂O₃ by 0.42 eV on average (at worst 1.15 too low); and 10 loosely measured ones, most in nitrides, by 0.43 eV on average (at worst 1.15 too low). HSE06 did about as well. None was of a halogen or in HfO₂, ZrO₂ or Al₂O₃, and a measured barrier can include trapping or be along a harder direction. The search can miss a lower form or path. A second one, with other random starts and twice the effort, moved 3 of 97 barriers by over 0.1 eV. VASP, on the same structures, came within 0.02 eV of 18 r²SCAN barriers of closed-shell defects in hosts with a gap, on average, and 0.11 at worst.", "doubts": ["Some of these results are doubtful; see the notes after them."], "migration_barrier_eV": {"r2SCAN": 2.04, "HSE06": 2.05}, "r2SCAN_barrier_is_for_travel": "within the (0 0 1) plane", "directions": {"about": "These are r²SCAN's as relaxed, and those by extent count from form A. Directions and planes are in the conventional cell, and stand for their equivalents, which together may span more dimensions than one path does. All but the lowest had a lighter search, and so are upper bounds.", "r2SCAN_barriers_by_extent_of_travel_eV": {"within the (0 0 1) plane": 2.04, "in all three dimensions": 2.2}}, "path": {"about": "Structures and energies here are r²SCAN's as relaxed, before the final single points, and energies count from form A. A letter stands for all of a form's copies by symmetry, and a hop may be taken either way. Up to five of the lowest forms are listed, with those on the path. Other atoms than those named may lie well off their sites.", "forms": {"A": {"r2SCAN_energy_eV": 0.0, "is": "Ti on a site of Be, with a displaced Be atom 3.7 Å from it. Nearest to the guest are 4 O at 1.79 to 1.82 Å."}, "B": {"r2SCAN_energy_eV": 0.09, "is": "Ti on a site of Be, with a displaced Be atom 3.1 Å from it. Nearest to the guest are 4 O at 1.80 to 1.88 Å and 1 O at 2.14 Å."}, "C": {"r2SCAN_energy_eV": 0.12, "is": "Ti on a site of Be, with a displaced Be atom 3.3 Å from it. Nearest to the guest are 4 O at 1.80 to 1.89 Å and 1 O at 2.12 Å."}, "D": {"r2SCAN_energy_eV": 0.28, "is": "Ti on a site of Be, with a displaced Be atom 4.1 Å from it. Nearest to the guest are 4 O at 1.79 to 1.81 Å."}, "E": {"r2SCAN_energy_eV": 0.78, "is": "Ti on a site of Be, with a displaced Be atom 2.9 Å from it. Nearest to the guest are 4 O at 1.79 to 1.88 Å and 1 O at 2.15 Å."}, "F": {"r2SCAN_energy_eV": 0.86, "is": "Ti between the sites. Nearest to the guest are 6 O at 1.82 to 2.07 Å."}, "G": {"r2SCAN_energy_eV": 0.86, "is": "Ti on a site of Be, with a displaced Be atom 2.8 Å from it. Nearest to the guest are 4 O at 1.80 to 1.88 Å and 1 O at 2.18 Å."}, "H": {"r2SCAN_energy_eV": 0.89, "is": "Ti on a site of Be, with a displaced Be atom 2.4 Å from it. Nearest to the guest are 4 O at 1.78 to 1.85 Å."}}, "hops": [{"hop": 1, "between": ["B", "A"], "largest_moves": "Be by 1.4 Å and Be by 1.1 Å", "r2SCAN_energies_along_it_eV": [0.09, 0.22, 0.37, 0.19, 0.0]}, {"hop": 2, "between": ["C", "B"], "largest_moves": "Be by 0.8 Å", "r2SCAN_energies_along_it_eV": [0.12, 0.24, 0.16, 0.11, 0.09]}, {"hop": 3, "between": ["E", "C"], "largest_moves": "Be by 1.1 Å", "r2SCAN_energies_along_it_eV": [0.78, 0.79, 0.39, 0.18, 0.12]}, {"hop": 4, "between": ["E", "D"], "largest_moves": "Be by 1.2 Å", "r2SCAN_energies_along_it_eV": [0.78, 0.78, 0.57, 0.43, 0.28]}, {"hop": 5, "between": ["F", "D"], "largest_moves": "Be by 2.7 Å, Ti by 1.8 Å, Be by 1.6 Å and Be by 1.0 Å", "r2SCAN_energies_along_it_eV": [0.86, 1.47, 2.04, 1.83, 1.42, 1.07, 1.0, 0.78, 0.59, 0.45, 0.28], "is_the_highest": true}], "a_sequence_of_hops_that_repeats": [1, 1, 2, 3, 4, 5, 5, 4, 3, 2], "at_the_highest_saddle": "Nearest to the guest are 5 O at 1.74 to 2.09 Å."}, "r2SCAN_as_relaxed_by_sites_in_the_supercell_eV": {"144": 1.89, "432": 2.04, "144, for the larger cell's form and saddle": 2.05}, "structures": {"about": "The cells are the host's r²SCAN ones. The atoms are those within 4.5 Å of the guest, in Å from it, as r²SCAN relaxed them. The saddle needn't lie beside the lowest form.", "space_group": "P6_3mc (186)", "conventional_cell_ang": [[2.69, 0.0, 0.0], [-1.345, 2.33, 0.0], [0.0, 0.0, 4.37]], "supercell_ang": [[0.0, 13.979, 0.0], [-12.106, 6.99, 0.0], [0.0, 0.0, 17.479]], "lowest_form": ["Ti 0.00 0.00 0.00", "O 0.00 1.73 -0.47", "O 0.00 0.00 1.81", "O 1.54 -0.87 -0.43", "O -1.54 -0.87 -0.43", "O 0.00 -0.06 -2.33", "Be 1.53 -0.81 -2.04", "Be -1.53 -0.81 -2.04", "Be 0.00 1.64 -2.19", "Be 1.44 2.45 0.14", "Be -1.44 2.44 0.14", "Be 1.40 -2.47 0.16", "Be -1.40 -2.47 0.16", "Be 2.85 0.03 0.16", "Be -2.85 0.03 0.16", "Be 0.00 1.66 2.36", "Be -1.44 -0.82 2.37", "Be 1.44 -0.82 2.37", "O 0.00 -3.08 -0.43", "O 2.68 1.55 -0.42", "O -2.68 1.55 -0.42", "O 1.35 2.34 1.76", "O -1.35 2.34 1.76", "O 1.35 -2.34 1.76", "O -1.35 -2.34 1.76", "O 2.70 0.00 1.77", "O -2.70 0.00 1.77", "Be 0.00 -1.06 -3.55", "O -1.29 -2.28 -2.68", "O 1.29 -2.28 -2.68", "Be 0.00 -3.15 -2.06", "Be 2.71 1.58 -2.09", "Be -2.71 1.58 -2.09", "O 2.72 0.01 -2.61", "O 1.35 2.33 -2.64", "O -1.35 2.33 -2.64", "O -2.72 0.01 -2.61", "Be 0.00 -3.13 2.33", "Be 2.71 1.57 2.32", "Be -2.71 1.57 2.32", "O 2.71 -3.13 -0.45", "O -2.71 -3.13 -0.45", "O 1.36 3.92 -0.44", "O -1.36 3.92 -0.44", "O 4.09 -0.78 -0.43", "O -4.09 -0.78 -0.43", "O 0.00 1.56 3.95", "O -1.35 -0.78 3.96", "O 1.35 -0.78 3.96", "Be 0.00 0.00 4.50"], "highest_saddle": ["Ti 0.00 0.00 0.00", "O -1.03 0.44 1.32", "O 0.56 1.26 -1.21", "O -0.97 -1.23 -1.03", "O 1.60 0.42 1.06", "O 0.33 -1.81 1.00", "Be 1.98 0.46 -1.02", "Be 0.43 -2.14 -0.69", "O 1.66 -1.11 -1.15", "Be 0.46 1.39 1.85", "Be -1.09 -1.28 1.79", "Be -1.76 -0.17 -1.83", "Be 1.76 -1.17 1.67", "O -2.33 1.14 -1.21", "Be 0.41 2.85 -0.58", "O 0.37 2.75 1.07", "Be 0.40 1.23 -2.89", "Be -2.39 -2.04 -0.51", "Be -2.44 1.26 1.69", "O -2.35 -1.94 1.10", "O -1.02 0.36 -3.20", "Be 1.73 -1.17 -2.89", "O 0.38 1.22 3.36", "Be -2.30 2.74 -0.60", "O 3.21 1.25 -1.20", "O -0.99 -1.16 3.33", "Be 3.12 -1.94 -0.58", "Be 3.13 1.24 1.61", "O -2.32 2.73 1.05", "O 3.04 -1.90 1.05", "O 1.74 0.41 -3.31", "O 0.38 -3.56 -1.17", "Be -3.71 0.43 -0.56", "O -0.95 3.50 -1.13", "O -3.67 0.42 1.07", "O 1.70 -1.14 3.26", "O -3.57 -1.12 -1.16", "O 0.42 -1.96 -3.39", "Be -0.94 -1.22 -3.63", "Be 0.36 -3.58 1.63", "Be -1.01 0.43 3.86", "Be -1.00 3.55 1.62", "Be -2.46 1.35 -2.91", "O 1.75 3.54 -1.14", "Be -3.71 -1.14 1.64", "O -2.35 1.20 3.30", "Be 3.11 2.80 -0.61", "Be 1.74 0.41 3.84", "O 3.06 2.74 1.04", "Be 1.75 3.57 1.61", "Be 0.38 -1.93 3.84", "O 0.37 2.74 -3.33", "O -2.31 -3.50 -1.13", "Be 3.16 1.24 -2.89", "Be -0.99 -4.31 -0.60", "O -0.98 -4.25 1.05"]}, "notes_on_the_results": {"doubts": ["In r²SCAN another form that isn't compact lies up to 0.1 eV below the one that the barrier counts from. It isn't the zero here, so the barrier may be too low by that much, or the defect may break up before it travels."]}, "warnings_in_any_run_including_those_set_aside": {"cutoff_below_recommended": "The cutoff of 420 eV is below the recommended 500 eV.", "changed_orbitals": "An atom's p, d or f electrons moved to other orbitals or atoms between two SCF runs.", "neb_end_point": "The last end point is at least 0.175 eV higher than another geometry on the same side of the energy maximum, so the barrier from this end point is underestimated."}, "run_times": ["a first look at one charge, with several r²SCAN relaxations side by side, in our DFT code (145 atoms): 299 s on 16 vCPUs (AMD EPYC).", "a stretch of the search, which is many r²SCAN relaxations and elastic bands, in our DFT code, 6 runs (145 to 433 atoms): 2,619 to 6,498 s each on 16 vCPUs (AMD EPYC).", "r²SCAN single point, in our DFT code, 2 runs (145 atoms): 30 to 38 s each on 16 vCPUs (AMD EPYC).", "r²SCAN single point, at the higher cutoff and on the finer mesh, in our DFT code, 6 runs (433 atoms): 77 to 109 s each on 16 vCPUs (AMD EPYC).", "relaxations in r²SCAN and then in HSE06, in our DFT code, 3 runs (145 atoms): 53 to 88 s each on 16 vCPUs (AMD EPYC).", "elastic bands in r²SCAN and then in HSE06, with their ends' relaxations, in our DFT code, 3 runs (145 atoms): 342 to 619 s each on 16 vCPUs (AMD EPYC).", "HSE06 single point, in our DFT code (145 atoms): 58 s on 16 vCPUs (AMD EPYC).", "r²SCAN single points that test a closed shell against spin-polarised states, in our DFT code, 3 runs (145 to 433 atoms): 59 to 201 s each on 16 vCPUs (AMD EPYC)."]}